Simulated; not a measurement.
{"formula": "TaCoIr", "space_group": "P6_3/mmc", "property": "magnetocrystalline anisotropy and orbital moments", "method": {"name": "r²SCAN with spin–orbit coupling, in the projected form, by second variation, summed by tetrahedra", "program": "dft", "known_error": "On 20 ferromagnetic metals in our tests, given their measured structures and orders, it had the measured easy direction for 16 and the anisotropy constant within a factor of two for 10, but another order can reverse its sign. r²SCAN has no unique form for spins that can tilt. On 60 random magnets with small cells, in the DFT code but with smearing, older PAW data and coarser k-meshes, the spin–orbit part in its multicollinear form, which we trust less, differed from the projected form's by a median of 21%, and had the other sign for 6. In the projected form, second variation came within 10% of self-consistent runs for 56 of the 58 of those that had both."}, "notes": ["In the calculated order, spins are opposed in all of the Co–Co pairs at 3.63 Å and in none at 4.24 Å. The real crystal's pattern can be another.", "With so heavy an element, second variation can be a third off a self-consistent result.", "The anisotropy is for 0 K, and includes the dipolar energy. We haven't tested the orbital moments against measurements.", "The remaining notes are on the crystal's structure and ground state.", "r²SCAN puts the magnetic metals Cr, Fe and Co too low in energy beside many of their compounds, so one that has been made can seem unstable, most of all where that element is among its competing phases.", "r²SCAN can give a metal moments that are too large, or that the real one lacks, and can choose the wrong order."], "structure": {"cell": {"a": 4.244, "c": 5.344}, "sites": [["Ta", "2c", "1/3", "2/3", 0.25], ["Co", "2d", "1/3", "2/3", 0.75], ["Ir", "2a", 0, 0, 0]], "relaxed_in": "r²SCAN", "starting_structure": "a calculated one from the Open Quantum Materials Database"}, "values": {"anisotropy_constant_MJ_per_m3": 1.79, "anisotropy_energy_meV_per_magnetic_atom": 0.46, "easy_axis": "c", "direction_is_clear_of_the_k_point_error": true, "orbital_moments_μB": {"spins along c": {"Ta": -0.008, "Co": 0.009}, "spins along a": {"Ta": -0.008, "Co": 0.062}}}, "ground_state": {"method": "r²SCAN", "program": "dft", "energy_above_hull_meV_per_atom": 1, "magnetic_order": "antiferromagnetic"}, "notes_on_the_results": {"notes": ["Spin–orbit coupling is added to the collinear state by second variation. In r²SCAN the spin moments within atomic spheres are Ta ±0.13, Co ±1.02 μB.", "The easy axis is c. Spins at right angles to it, along a, cost 0.46 meV per magnetic atom more, so K = 1.79 MJ/m³, to within about 0.17 from the k-points and how they are summed.", "In meV per magnetic atom, the energy along a less that along c is made of +0.49 from spin–orbit coupling in second variation with smearing, −0.03 from removing the smearing and +0.00 from the dipolar fields between the atoms (without a sample's shape). Half the change in each element's spin–orbit energy is Ta +0.26, Co −0.48, Ir +0.52. That splits what two elements cause together equally between them, and would add up to the first part if second order were exact. Here the shares add up to +0.31, which is far from it, so they are at best a rough guide to which element causes the anisotropy.", "Orbital moments are means over a site's atoms, projected on orthogonalised (Löwdin) atomic orbitals, in second variation, and positive where parallel to the atom's spin.", "The dipolar part is summed over the spin density of the run without spin–orbit coupling. It leaves out each atom's field on itself, taking an atom to be all the points that lie nearest to it.", "In its projected form, r²SCAN sees the spin density only along the direction that is being tested, so a tilt of the spins away from that direction has no exchange field.", "The finest k-mesh has 15,309 points. The directions' energies are summed on it by tetrahedra, which have no smearing but converge more slowly with the k-mesh. The density, the spin and orbital moments and the elements' shares have a Gaussian smearing of 0.1 eV. The PAW data and the cutoff, of 627 eV, are the defaults of the DFT code."]}, "run_times": {"this_property": ["r²SCAN single point (6 atoms, 567 k-points, spin-polarised): 23 s on 4 vCPUs (Intel Xeon).", "NumPy and SciPy, dipolar sum over the spin density: 3 s on 4 vCPUs (Intel Xeon).", "r²SCAN single point with force-theorem magnetic anisotropy, continued from the converged state, 2 runs (6 atoms, 567 k-points, spin-polarised): 2.7 min (4,536-point k-mesh for the non-self-consistent bands) and 5.6 min (15,309-point k-mesh for the non-self-consistent bands) on 4 vCPUs (Intel Xeon).", "Together these used 35 vCPU-minutes."]}}